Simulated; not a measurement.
{"material": "amorphous Sn₀.₇Zr₀.₃O₂ on Si", "family": "amorphous insulators on silicon, germanium and other cubic channels", "design": {"channel": "Si", "host": "Sn", "guest": "Zr", "share": 0.3, "nitrogen": 0}, "what": "one periodic stack of amorphous Sn₀.₇Zr₀.₃O₂ and Si(001), with two interfaces", "formula": "Sn28Zr12O96Si88", "method": "A stack is periodic, with two abrupt interfaces on Si(001), and has no native oxide, interlayer, hydrogen or fixed charge. The insulator has just enough extra anions to take the electrons of the faces' cut bonds. The insulator was melted and quenched between the faces by the learned potential PET-MAD, with every mass set to 25 u, under restraints that keep the channel whole, its back bonds free of anions, the anions apart and the film unpolarised. Then r²SCAN relaxed it for up to about eight steps at one k-point, with the channel's inner planes held, and lined up the two sides by the potentials at their atoms. The insulator's edges are medians over 6 cells of the glass alone, which PET-MAD quenched and r²SCAN relaxed. They are from PBE0 with 1/ε∞ of exact exchange, in one snapshot of PET-MAD's zero-point and 300 K vibrations. The channel's edges are HSE06's at r²SCAN's lattice, with the valence edge raised as spin–orbit coupling raises r²SCAN's. The code is our DFT code, but for the channel's lattice and spin–orbit shift and the glass's ε∞, which are VASP's.", "check_against_measurements": {"summary": "This method failed its check, against internal photoemission from one group on 12 channels and photoemission from seven groups on silicon. Between channels, a change in the insulator's conduction edge over the channel's valence edge was 0.68 eV off (root mean square), where 0.5 was allowed and predicting no change gives 0.70. A change of insulator was 0.69 eV off for electrons, against 0.64, and 0.87 for holes, against 0.92. Without silica, both were about twice as far off as predicting no change. Against internal photoemission, the conduction edges of insulators other than silica lay 0.5 eV too low on silicon, on average, and 0.5 eV too high on germanium. Barriers for holes were 0.7 eV too high on average, and Al₂O₃'s and HfO₂'s on silicon 0.9 to 2.3 eV too high. Nine of the alloy channels weren't compared, SiGe among them. The channel's gap, which the barrier for electrons subtracts, is unchecked, as are the density, the permittivity and the bonds.", "properties": {}}, "caveats": ["The potential feels no long-range field, and it sets where the ions near the interface end up, and so the interface's dipole. Melting eight pairs again in r²SCAN moved their mean barriers by up to 0.7 eV, and the standard errors leave that out.", "A stack has a gap if r²SCAN gives it over 0.3 eV at its one k-point. The others are averaged in, and the mean is unsound if they are the majority.", "By our own rule, a cell is partly crystallised if its cations' strongest Bragg peak is over half a perfect crystal's. Glassy ones have 0.15 to 0.4 of it, and some lie between.", "The hybrid's gaps of these glasses can miss those of real films by about 2 eV either way. Silica's is 9.9 eV against a measured 8.9 (Afanas'ev and Stesmans, 2000)."], "this_stack": {"electron_barrier_ev": -0.863, "hole_barrier_ev": 3.456, "r2scan_gap_at_one_k_point_ev": 0.307}, "mean_of_all_stacks": {"electron_barrier_ev": null, "hole_barrier_ev": null, "percent_with_a_gap": 10.0}, "partly_crystallised": false, "strongest_bragg_peak_of_the_cations": 0.305, "mean_atom_of_the_channel_faces": {"bonds_to_insulator_anions": 2.062, "bonds_to_insulator_cations": 0.0, "bonds_along_the_face": 0.0, "share_with_under_four_bonds": 0.0}, "largest_force_left_ev_angstrom": 0.065, "quench_ps": 15.0, "structure_from_learned_potential": {"lattice_angstrom": [[10.88, 0.0, 0.0], [0.0, 10.88, 0.0], [0.0, 0.0, 32.046]], "sites_fractional": [["Si", 0.0119, 0.0284, 0.4268], ["Si", 0.2224, 0.2345, 0.429], ["Si", 0.0011, 0.5228, 0.4278], ["Si", 0.2157, 0.7258, 0.4271], ["Si", 0.5676, 0.995, 0.4461], ["Si", 0.713, 0.2212, 0.4183], ["Si", 0.519, 0.5039, 0.4252], ["Si", 0.7346, 0.7064, 0.4287], ["Si", 0.1149, 0.3749, 0.385], ["Si", 0.3549, 0.1437, 0.3793], ["Si", 0.117, 0.8754, 0.3853], ["Si", 0.3687, 0.6194, 0.3867], ["Si", 0.6229, 0.3759, 0.3789], ["Si", 0.8693, 0.1205, 0.3803], ["Si", 0.6257, 0.8643, 0.3889], ["Si", 0.8729, 0.6217, 0.3796], ["Si", 0.9963, 0.2497, 0.34], ["Si", 0.2468, 0.9962, 0.3413], ["Si", 0.9978, 0.7522, 0.3398], ["Si", 0.2467, 0.4965, 0.3417], ["Si", 0.4968, 0.2498, 0.3386], ["Si", 0.7445, 0.9896, 0.341], ["Si", 0.4954, 0.7474, 0.3433], ["Si", 0.7504, 0.498, 0.3379], ["Si", 0.125, 0.125, 0.2971], ["Si", 0.375, 0.375, 0.2971], ["Si", 0.125, 0.625, 0.2971], ["Si", 0.375, 0.875, 0.2971], ["Si", 0.625, 0.125, 0.2971], ["Si", 0.875, 0.375, 0.2971], ["Si", 0.625, 0.625, 0.2971], ["Si", 0.875, 0.875, 0.2971], ["Si", 0.0, 0.0, 0.2546], ["Si", 0.25, 0.25, 0.2546], ["Si", 0.0, 0.5, 0.2546], ["Si", 0.25, 0.75, 0.2546], ["Si", 0.5, 0.0, 0.2546], ["Si", 0.75, 0.25, 0.2546], ["Si", 0.5, 0.5, 0.2546], ["Si", 0.75, 0.75, 0.2546], ["Si", 0.125, 0.375, 0.2122], ["Si", 0.375, 0.125, 0.2122], ["Si", 0.125, 0.875, 0.2122], ["Si", 0.375, 0.625, 0.2122], ["Si", 0.625, 0.375, 0.2122], ["Si", 0.875, 0.125, 0.2122], ["Si", 0.625, 0.875, 0.2122], ["Si", 0.875, 0.625, 0.2122], ["Si", 0.0, 0.25, 0.1697], ["Si", 0.25, 0.0, 0.1697], ["Si", 0.0, 0.75, 0.1697], ["Si", 0.25, 0.5, 0.1697], ["Si", 0.5, 0.25, 0.1697], ["Si", 0.75, 0.0, 0.1697], ["Si", 0.5, 0.75, 0.1697], ["Si", 0.75, 0.5, 0.1697], ["Si", 0.125, 0.125, 0.1273], ["Si", 0.375, 0.375, 0.1273], ["Si", 0.125, 0.625, 0.1273], ["Si", 0.375, 0.875, 0.1273], ["Si", 0.625, 0.125, 0.1273], ["Si", 0.875, 0.375, 0.1273], ["Si", 0.625, 0.625, 0.1273], ["Si", 0.875, 0.875, 0.1273], ["Si", 0.0065, 0.9967, 0.0842], ["Si", 0.2499, 0.2536, 0.0845], ["Si", 0.9981, 0.5001, 0.0829], ["Si", 0.2559, 0.7509, 0.0844], ["Si", 0.5004, 0.9988, 0.0842], ["Si", 0.7531, 0.2541, 0.0842], ["Si", 0.4979, 0.5028, 0.0844], ["Si", 0.749, 0.7547, 0.0841], ["Si", 0.1296, 0.3782, 0.0399], ["Si", 0.3824, 0.1336, 0.0435], ["Si", 0.148, 0.8861, 0.0409], ["Si", 0.3816, 0.6314, 0.0399], ["Si", 0.6311, 0.3886, 0.0425], ["Si", 0.886, 0.1289, 0.0437], ["Si", 0.6284, 0.8807, 0.0396], ["Si", 0.8772, 0.636, 0.0411], ["Si", 0.0324, 0.2232, 0.9986], ["Si", 0.2589, 0.0331, 0.9933], ["Si", 0.0311, 0.7463, 0.0033], ["Si", 0.2315, 0.5308, 0.9982], ["Si", 0.5252, 0.2436, 0.0024], ["Si", 0.7377, 0.0361, 0.0013], ["Si", 0.5223, 0.7398, 0.9947], ["Si", 0.7308, 0.5339, 0.998], ["O", 0.7463, 0.8262, 0.5867], ["O", 0.2865, 0.3823, 0.5734], ["O", 0.8546, 0.0289, 0.6272], ["O", 0.3318, 0.0191, 0.9491], ["O", 0.0346, 0.1713, 0.7554], ["O", 0.8148, 0.3982, 0.5366], ["Sn", 0.5082, 0.6929, 0.8438], ["O", 0.2224, 0.665, 0.5828], ["O", 0.5585, 0.0882, 0.9165], ["O", 0.3796, 0.5621, 0.8636], ["O", 0.7689, 0.3538, 0.871], ["Zr", 0.4064, 0.2165, 0.9046], ["O", 0.4935, 0.4246, 0.4663], ["O", 0.3326, 0.9841, 0.7268], ["O", 0.7407, 0.462, 0.7919], ["O", 0.2482, 0.9021, 0.55], ["O", 0.7561, 0.2028, 0.7796], ["O", 0.5282, 0.1624, 0.7089], ["O", 0.3918, 0.1508, 0.5466], ["Zr", 0.1485, 0.3029, 0.7866], ["O", 0.7556, 0.1308, 0.5532], ["Sn", 0.0654, 0.7395, 0.6828], ["O", 0.6274, 0.6354, 0.9835], ["O", 0.2825, 0.5012, 0.6571], ["O", 0.6222, 0.6084, 0.4347], ["O", 0.8899, 0.9786, 0.7921], ["O", 0.9755, 0.2655, 0.9547], ["O", 0.0513, 0.082, 0.675], ["O", 0.7874, 0.4645, 0.9582], ["O", 0.2159, 0.4096, 0.8353], ["Sn", 0.0481, 0.2427, 0.8977], ["O", 0.5186, 0.9977, 0.7798], ["Sn", 0.6901, 0.0049, 0.6039], ["O", 0.2432, 0.1628, 0.6213], ["Zr", 0.8791, 0.9906, 0.6869], ["Sn", 0.7738, 0.7467, 0.8557], ["O", 0.7782, 0.6139, 0.6386], ["Sn", 0.2734, 0.716, 0.5273], ["O", 0.8572, 0.8077, 0.6695], ["O", 0.23, 0.2784, 0.9076], ["Sn", 0.6971, 0.3118, 0.5706], ["Sn", 0.1141, 0.2457, 0.6578], ["O", 0.657, 0.8081, 0.8119], ["O", 0.0498, 0.8405, 0.6232], ["Sn", 0.742, 0.0299, 0.8986], ["O", 0.6581, 0.6006, 0.5436], ["Zr", 0.3959, 0.3117, 0.7186], ["O", 0.6747, 0.9733, 0.481], ["Sn", 0.0249, 0.7986, 0.9027], ["O", 0.2446, 0.743, 0.6895], ["Zr", 0.6784, 0.7444, 0.677], ["O", 0.0498, 0.3791, 0.6188], ["Sn", 0.581, 0.7388, 0.5719], ["O", 0.4903, 0.5897, 0.7917], ["O", 0.6358, 0.1443, 0.9958], ["O", 0.1221, 0.126, 0.4368], ["Sn", 0.8218, 0.572, 0.5152], ["O", 0.4582, 0.7952, 0.9537], ["O", 0.1422, 0.6655, 0.893], ["O", 0.795, 0.0017, 0.9569], ["O", 0.1651, 0.9751, 0.7936], ["O", 0.139, 0.1225, 0.9861], ["O", 0.4852, 0.3148, 0.8552], ["Sn", 0.6127, 0.5091, 0.7496], ["O", 0.3693, 0.069, 0.8662], ["Sn", 0.8468, 0.4876, 0.9012], ["O", 0.5215, 0.3512, 0.5601], ["Zr", 0.1567, 0.0359, 0.7318], ["Sn", 0.3906, 0.6419, 0.6764], ["O", 0.9484, 0.0019, 0.4727], ["O", 0.7644, 0.3515, 0.628], ["O", 0.9935, 0.822, 0.9622], ["Zr", 0.3463, 0.0177, 0.8079], ["O", 0.2455, 0.7887, 0.4714], ["O", 0.9698, 0.5966, 0.7127], ["Sn", 0.9007, 0.7342, 0.6056], ["O", 0.8798, 0.6661, 0.9023], ["O", 0.438, 0.9906, 0.4704], ["O", 0.0216, 0.4289, 0.8922], ["O", 0.5051, 0.7693, 0.7069], ["Sn", 0.707, 0.9851, 0.792], ["O", 0.796, 0.1594, 0.6963], ["Sn", 0.011, 0.019, 0.8352], ["O", 0.7708, 0.2398, 0.4649], ["Zr", 0.3733, 0.3866, 0.5127], ["O", 0.911, 0.1202, 0.8831], ["O", 0.5248, 0.3503, 0.7742], ["O", 0.7282, 0.6427, 0.7309], ["O", 0.2906, 0.4151, 0.7603], ["O", 0.5444, 0.9346, 0.5737], ["O", 0.7367, 0.3945, 0.7088], ["Sn", 0.878, 0.2721, 0.7405], ["O", 0.8774, 0.8909, 0.8734], ["Sn", 0.1817, 0.5059, 0.6061], ["O", 0.2742, 0.4922, 0.9522], ["O", 0.9793, 0.3373, 0.6917], ["Sn", 0.4637, 0.9281, 0.9093], ["O", 0.1156, 0.9377, 0.8781], ["O", 0.9055, 0.6741, 0.8169], ["O", 0.6548, 0.6113, 0.8688], ["Sn", 0.4004, 0.2497, 0.6005], ["O", 0.6438, 0.8694, 0.8937], ["O", 0.6233, 0.9305, 0.6587], ["Zr", 0.6671, 0.2933, 0.825], ["O", 0.9781, 0.4039, 0.7743], ["O", 0.7112, 0.9381, 0.7304], ["O", 0.4797, 0.5008, 0.707], ["Sn", 0.806, 0.0885, 0.4963], ["Sn", 0.1103, 0.9957, 0.5883], ["O", 0.607, 0.1722, 0.614], ["O", 0.1118, 0.6207, 0.4357], ["O", 0.4669, 0.3202, 0.6549], ["Sn", 0.6515, 0.257, 0.671], ["Zr", 0.8943, 0.4718, 0.6575], ["O", 0.4483, 0.7751, 0.5289], ["O", 0.5288, 0.6872, 0.6309], ["O", 0.9283, 0.4906, 0.4694], ["O", 0.4643, 0.288, 0.9593], ["O", 0.0247, 0.6055, 0.6359], ["Zr", 0.2119, 0.5053, 0.8934], ["O", 0.4075, 0.8399, 0.8553], ["O", 0.679, 0.0997, 0.843], ["O", 0.2708, 0.2885, 0.4721], ["O", 0.1214, 0.6319, 0.9908], ["O", 0.9425, 0.6543, 0.5524], ["Sn", 0.3927, 0.4379, 0.8146], ["Sn", 0.4109, 0.9743, 0.532], ["O", 0.5911, 0.1303, 0.4244], ["O", 0.2999, 0.5458, 0.5068], ["O", 0.0878, 0.194, 0.8374], ["O", 0.0374, 0.8928, 0.7169], ["Zr", 0.5162, 0.968, 0.715], ["Sn", 0.8848, 0.5704, 0.7686], ["O", 0.2315, 0.2341, 0.706], ["O", 0.3005, 0.1804, 0.7821], ["O", 0.7979, 0.7165, 0.4737]]}, "structure_after_r2scan": {"lattice_angstrom": [[10.88, 0.0, 0.0], [0.0, 10.88, 0.0], [0.0, 0.0, 32.046]], "sites_fractional": [["Si", 0.0112, 0.0264, 0.4268], ["Si", 0.2252, 0.2257, 0.428], ["Si", 0.0026, 0.5187, 0.4262], ["Si", 0.2123, 0.7245, 0.4274], ["Si", 0.5649, 0.9909, 0.4445], ["Si", 0.7125, 0.2224, 0.42], ["Si", 0.5193, 0.5082, 0.4252], ["Si", 0.7363, 0.7067, 0.4282], ["Si", 0.1189, 0.3714, 0.3848], ["Si", 0.3605, 0.1348, 0.3798], ["Si", 0.1159, 0.8746, 0.3858], ["Si", 0.3674, 0.6211, 0.3877], ["Si", 0.6221, 0.3766, 0.3801], ["Si", 0.8687, 0.1222, 0.3816], ["Si", 0.6267, 0.8643, 0.3874], ["Si", 0.8732, 0.6207, 0.3792], ["Si", 0.9968, 0.2491, 0.3403], ["Si", 0.2459, 0.9946, 0.3412], ["Si", 0.9981, 0.7519, 0.3397], ["Si", 0.248, 0.497, 0.3418], ["Si", 0.4973, 0.2488, 0.3393], ["Si", 0.7458, 0.9918, 0.3411], ["Si", 0.4945, 0.7464, 0.3431], ["Si", 0.7491, 0.497, 0.338], ["Si", 0.125, 0.125, 0.2971], ["Si", 0.375, 0.375, 0.2971], ["Si", 0.125, 0.625, 0.2971], ["Si", 0.375, 0.875, 0.2971], ["Si", 0.625, 0.125, 0.2971], ["Si", 0.875, 0.375, 0.2971], ["Si", 0.625, 0.625, 0.2971], ["Si", 0.875, 0.875, 0.2971], ["Si", 0.0, 0.0, 0.2546], ["Si", 0.25, 0.25, 0.2546], ["Si", 0.0, 0.5, 0.2546], ["Si", 0.25, 0.75, 0.2546], ["Si", 0.5, 0.0, 0.2546], ["Si", 0.75, 0.25, 0.2546], ["Si", 0.5, 0.5, 0.2546], ["Si", 0.75, 0.75, 0.2546], ["Si", 0.125, 0.375, 0.2122], ["Si", 0.375, 0.125, 0.2122], ["Si", 0.125, 0.875, 0.2122], ["Si", 0.375, 0.625, 0.2122], ["Si", 0.625, 0.375, 0.2122], ["Si", 0.875, 0.125, 0.2122], ["Si", 0.625, 0.875, 0.2122], ["Si", 0.875, 0.625, 0.2122], ["Si", 0.0, 0.25, 0.1697], ["Si", 0.25, 0.0, 0.1697], ["Si", 0.0, 0.75, 0.1697], ["Si", 0.25, 0.5, 0.1697], ["Si", 0.5, 0.25, 0.1697], ["Si", 0.75, 0.0, 0.1697], ["Si", 0.5, 0.75, 0.1697], ["Si", 0.75, 0.5, 0.1697], ["Si", 0.125, 0.125, 0.1273], ["Si", 0.375, 0.375, 0.1273], ["Si", 0.125, 0.625, 0.1273], ["Si", 0.375, 0.875, 0.1273], ["Si", 0.625, 0.125, 0.1273], ["Si", 0.875, 0.375, 0.1273], ["Si", 0.625, 0.625, 0.1273], ["Si", 0.875, 0.875, 0.1273], ["Si", 0.0074, 0.9958, 0.084], ["Si", 0.2502, 0.2519, 0.0844], ["Si", 0.9988, 0.4982, 0.0833], ["Si", 0.2559, 0.7502, 0.0839], ["Si", 0.5002, 0.9976, 0.0841], ["Si", 0.7538, 0.2522, 0.0843], ["Si", 0.4981, 0.5014, 0.0847], ["Si", 0.7491, 0.7534, 0.0842], ["Si", 0.1276, 0.3744, 0.0396], ["Si", 0.3812, 0.1312, 0.043], ["Si", 0.1457, 0.8832, 0.0397], ["Si", 0.3799, 0.6269, 0.0397], ["Si", 0.6295, 0.3846, 0.0429], ["Si", 0.8846, 0.1252, 0.0432], ["Si", 0.6261, 0.877, 0.0395], ["Si", 0.8771, 0.6326, 0.0417], ["Si", 0.0307, 0.2193, 0.9989], ["Si", 0.2573, 0.03, 0.9937], ["Si", 0.0297, 0.7393, 0.0036], ["Si", 0.2301, 0.5249, 0.9988], ["Si", 0.526, 0.2392, 0.0028], ["Si", 0.7358, 0.0306, 0.002], ["Si", 0.5218, 0.7331, 0.9958], ["Si", 0.73, 0.53, 0.0002], ["O", 0.7441, 0.8077, 0.5878], ["O", 0.293, 0.3655, 0.5738], ["O", 0.8537, 0.0103, 0.6257], ["O", 0.3311, 0.0149, 0.9487], ["O", 0.0343, 0.1564, 0.7544], ["O", 0.8264, 0.3987, 0.5401], ["Sn", 0.5012, 0.682, 0.8413], ["O", 0.2283, 0.6495, 0.5839], ["O", 0.5578, 0.0749, 0.9156], ["O", 0.3761, 0.5493, 0.8613], ["O", 0.7689, 0.3424, 0.8712], ["Zr", 0.4102, 0.2036, 0.9057], ["O", 0.4936, 0.4313, 0.4674], ["O", 0.3315, 0.9666, 0.7251], ["O", 0.7366, 0.4491, 0.7906], ["O", 0.2504, 0.888, 0.552], ["O", 0.7525, 0.1886, 0.7783], ["O", 0.5254, 0.1484, 0.7075], ["O", 0.3929, 0.1294, 0.5464], ["Zr", 0.147, 0.2849, 0.7873], ["O", 0.7564, 0.1203, 0.5522], ["Sn", 0.0625, 0.7232, 0.6816], ["O", 0.6284, 0.6308, 0.9835], ["O", 0.2812, 0.4862, 0.6565], ["O", 0.6223, 0.6121, 0.4364], ["O", 0.8895, 0.9665, 0.7919], ["O", 0.973, 0.2596, 0.9538], ["O", 0.0497, 0.0639, 0.6745], ["O", 0.7864, 0.4533, 0.9609], ["O", 0.2178, 0.3902, 0.8349], ["Sn", 0.0532, 0.2211, 0.899], ["O", 0.5166, 0.985, 0.7789], ["Sn", 0.6888, 0.9898, 0.6023], ["O", 0.2416, 0.1406, 0.6188], ["Zr", 0.8761, 0.9732, 0.6856], ["Sn", 0.7696, 0.726, 0.8541], ["O", 0.779, 0.5953, 0.6364], ["Sn", 0.2674, 0.7018, 0.527], ["O", 0.8561, 0.7891, 0.6689], ["O", 0.2328, 0.2635, 0.9076], ["Sn", 0.7024, 0.3017, 0.5673], ["Sn", 0.1132, 0.225, 0.656], ["O", 0.6551, 0.7979, 0.8111], ["O", 0.0491, 0.8245, 0.6226], ["Sn", 0.7414, 0.0122, 0.8991], ["O", 0.6611, 0.5889, 0.5408], ["Zr", 0.3935, 0.2993, 0.7163], ["O", 0.668, 0.9659, 0.4812], ["Sn", 0.0192, 0.7771, 0.9028], ["O", 0.2414, 0.7252, 0.6884], ["Zr", 0.6764, 0.7264, 0.6738], ["O", 0.0529, 0.362, 0.6178], ["Sn", 0.5808, 0.7234, 0.5693], ["O", 0.4847, 0.5774, 0.7891], ["O", 0.6355, 0.1397, 0.9945], ["O", 0.1209, 0.1229, 0.4388], ["Sn", 0.8259, 0.5669, 0.5122], ["O", 0.4543, 0.7856, 0.9541], ["O", 0.1372, 0.6455, 0.8923], ["O", 0.7924, 0.9926, 0.9572], ["O", 0.1631, 0.9558, 0.7929], ["O", 0.1377, 0.1197, 0.9841], ["O", 0.4872, 0.3023, 0.8538], ["Sn", 0.6087, 0.4943, 0.7482], ["O", 0.3682, 0.0577, 0.8651], ["Sn", 0.8568, 0.4614, 0.9058], ["O", 0.5254, 0.3327, 0.5581], ["Zr", 0.1564, 0.0183, 0.7318], ["Sn", 0.3889, 0.6279, 0.6742], ["O", 0.9478, 0.9943, 0.4727], ["O", 0.7623, 0.333, 0.6261], ["O", 0.9853, 0.8073, 0.9612], ["Zr", 0.3446, 0.0, 0.8084], ["O", 0.2402, 0.7836, 0.4731], ["O", 0.9684, 0.5791, 0.7108], ["Sn", 0.9014, 0.7182, 0.6044], ["O", 0.8775, 0.6409, 0.8988], ["O", 0.434, 0.9791, 0.4685], ["O", 0.026, 0.4069, 0.8903], ["O", 0.5038, 0.7539, 0.7041], ["Sn", 0.7068, 0.9739, 0.7917], ["O", 0.7934, 0.1427, 0.6945], ["Sn", 0.0106, 0.9994, 0.8356], ["O", 0.7678, 0.2378, 0.4679], ["Zr", 0.3752, 0.3775, 0.5111], ["O", 0.9145, 0.0999, 0.884], ["O", 0.5214, 0.3366, 0.7724], ["O", 0.7238, 0.6262, 0.7282], ["O", 0.2871, 0.397, 0.7594], ["O", 0.5468, 0.9172, 0.5708], ["O", 0.7337, 0.3776, 0.7071], ["Sn", 0.8764, 0.2541, 0.739], ["O", 0.8734, 0.8696, 0.8727], ["Sn", 0.1848, 0.488, 0.6047], ["O", 0.2715, 0.4819, 0.9524], ["O", 0.9759, 0.3172, 0.6892], ["Sn", 0.4617, 0.9157, 0.9099], ["O", 0.1138, 0.9124, 0.877], ["O", 0.8998, 0.6655, 0.8123], ["O", 0.6434, 0.5989, 0.8658], ["Sn", 0.4042, 0.2293, 0.5988], ["O", 0.6397, 0.8556, 0.8935], ["O", 0.6264, 0.9146, 0.6579], ["Zr", 0.6683, 0.2812, 0.8255], ["O", 0.9737, 0.3878, 0.7725], ["O", 0.7099, 0.9278, 0.7302], ["O", 0.4758, 0.4873, 0.7054], ["Sn", 0.8023, 0.0786, 0.4942], ["Sn", 0.1134, 0.9817, 0.587], ["O", 0.6012, 0.1517, 0.6141], ["O", 0.109, 0.619, 0.437], ["O", 0.4658, 0.3061, 0.6529], ["Sn", 0.6495, 0.2412, 0.6693], ["Zr", 0.8954, 0.4534, 0.6548], ["O", 0.4442, 0.7567, 0.5278], ["O", 0.5276, 0.6709, 0.6282], ["O", 0.9276, 0.4817, 0.4676], ["O", 0.4672, 0.281, 0.9584], ["O", 0.0241, 0.5874, 0.634], ["Zr", 0.2134, 0.4886, 0.8937], ["O", 0.4042, 0.8301, 0.8541], ["O", 0.683, 0.0872, 0.8432], ["O", 0.2783, 0.2767, 0.4715], ["O", 0.1209, 0.6262, 0.9898], ["O", 0.9455, 0.6495, 0.55], ["Sn", 0.3914, 0.423, 0.8133], ["Sn", 0.411, 0.956, 0.5294], ["O", 0.5911, 0.131, 0.427], ["O", 0.2862, 0.5301, 0.5081], ["O", 0.0889, 0.1744, 0.8378], ["O", 0.035, 0.8753, 0.7161], ["Zr", 0.5159, 0.954, 0.7144], ["Sn", 0.8814, 0.5539, 0.7664], ["O", 0.2332, 0.2179, 0.7029], ["O", 0.2923, 0.1604, 0.7804], ["O", 0.8023, 0.7164, 0.4733]]}, "definitions": "The barrier for holes is the channel's valence edge less the insulator's, and that for electrons is the insulator's conduction edge less the channel's. By our own rule, the glass's valence edge passes over one filled level for every 20 anions, which in oxides usually puts it 0.2 to 0.7 eV under the highest, and with nitrogen can put it further. Its conduction edge passes over up to as many empty levels that are spread over fewer than ten atoms.", "notes_on_the_results": {"why_null": "Most of this design's stacks have no gap, so charge can cross their interfaces and pin the line-up. The mean barriers are left null, as are those of each stack with no gap."}, "run_times": ["r²SCAN and HSE06 on the channel's crystal in our DFT code (8 atoms): 26 s on 16 vCPUs (Intel Xeon).", "melt, quench and vibrations of the glass with PET-MAD, 6 runs (108 atoms): 1,077 to 2,449 s each on 4 vCPUs (AMD EPYC, Intel Xeon).", "r²SCAN relaxation of the glass in our DFT code, 6 runs (108 atoms): 269 to 759 s each on 16 vCPUs (AMD EPYC, Intel Xeon).", "levels of the glass in our DFT code, once with HSE06 and twice with dielectric-dependent PBE0, 6 runs (108 atoms): 345 to 586 s each on 16 vCPUs (AMD EPYC, Intel Xeon).", "melt and quench of the insulator on the channel with PET-MAD, 10 runs (224 atoms): 591 to 1,166 s each on 16 vCPUs (AMD EPYC, Intel Xeon).", "r²SCAN relaxation of the stack in our DFT code, 10 runs (224 atoms): 145 to 538 s each on 16 vCPUs (AMD EPYC, Intel Xeon)."]}